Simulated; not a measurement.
{"formula": "Ag2MgSiS4", "space_group": "I-4", "property": "point defect", "of": {"defect": "interstitial H"}, "method": {"name": "HSE06 supercell at one k-point, with the atoms held where r²SCAN left them after a search in PBEsol, and corrected for its size", "program": "VASP 6.6.1, with our DFT code for the band gap and the permittivities, and pydefect 0.10.1 for the correction", "known_error": "Hydrogen's levels were 0.09 eV from measured ones on average in eight semiconductors."}, "notes": ["Charges from +1 to −1 were calculated, in a supercell of 48 atoms whose images lie 10.5 Å apart. There, at one mean-value k-point, away from Γ, VASP relaxed eleven defect structures with PBEsol, and then, with r²SCAN, the best at each charge that the defect held. A relaxation stops, often at its first step in the second functional, once it is predicted to gain under 4 meV more in the first or 8 meV in the second, and that gain is counted. One that runs out of steps may have up to 50 meV left. The size correction (after Kumagai and Oba) uses a static permittivity of 7.3 to 7.9 by axis.", "Only its likeliest places were calculated, so a lower one may have been missed. Only the nearest neighbours are listed, so longer bonds may be left out.", "The remaining notes are on the crystal's structure and ground state.", "r²SCAN puts Cu's and Ag's filled d levels too high, so such a compound's gap is typically 0.6 to 1.1 eV too narrow, and can close."], "caution": "Some of these results are doubtful; see the notes after them.", "values": {"host_band_gap_eV": 2.93, "stable_charges": [1, -1], "transition_levels": [{"charges": "+1/-1", "above_valence_band_eV": 1.87, "below_conduction_band_eV": 1.06}]}, "structure": {"cell": {"a": 5.714, "c": 10.617}, "sites": [["Ag", "2a", 0, 0, 0], ["Ag", "2c", 0, 0.5, 0.25], ["Mg", "2b", 0, 0, 0.5], ["Si", "2d", 0, 0.5, 0.75], ["S", "8g", 0.2088, 0.276, 0.6348]], "relaxed_in": "r²SCAN", "starting_structure": "a calculated one from the Alexandria database"}, "ground_state": {"method": "r²SCAN", "program": "our DFT code", "energy_above_hull_meV_per_atom": 6, "magnetic_order": "none"}, "notes_on_the_results": {"notes": ["VASP then ran HSE06 on four of the defect's structures and on the perfect cell, with the atoms held. Those are the states that were stable in r²SCAN or might become so, and the hybrid hasn't tested any other charge. The valence-band top is the perfect cell's highest level, moved by r²SCAN's step from its k-point to the true top, and the gap of 2.9 eV is HSE06's by our DFT code.", "As the Fermi level rises through the gap, the defect's charge goes from +1 to −1. (+1/−1) lies 1.87 eV above the valence-band top and 1.06 eV below the conduction-band bottom. It takes more than one electron at once (negative U), and there the charge 0 lies 0.86 eV higher.", "Counting from the valence-band top, the study from r²SCAN's energies, in the same gap, has (+1/−1) at 1.80 eV.", "At a charge of +1, it has 1 S at 1.37 Å, and one Ag atom has moved 0.7 Å away from it. At a charge of −1, it has 1 Si at 1.53 Å.", "HSE06 often makes so wide a gap too narrow, by a few tenths of an eV or, in the widest, by over 2 eV, so levels may lie further from one edge or both than is given, and one just inside the true gap may be missed."]}, "run_times": {"this_property": ["Our DFT code, r²SCAN single point (8 atoms, 4×4×4 k-mesh): 7 s on 4 vCPUs (Intel Xeon).", "Our DFT code, HSE06 single point with band energies (8 atoms, 4×4×4 k-mesh, bands at 1 k-point): 26 s on 16 vCPUs (Intel Xeon).", "Our DFT code, r²SCAN single point with band energies (8 atoms, 5×5×5 k-mesh, bands at 4 k-points): 6 s on 4 vCPUs (Intel Xeon).", "Our DFT code, r²SCAN DFPT Γ-point phonons, permittivity and Born charges with their ground state (8 atoms, 5×5×5 k-mesh, further k-points of its own for the field's response): 38 s on 16 vCPUs (Intel Xeon).", "pydefect, finite-size charge corrections, 17 runs: 2 to 3 s each on 4 vCPUs (AMD EPYC), summing to 45 s.", "Its runs, timed or not, include those on the perfect crystal, and the semilocal search for the defect's structures."]}}